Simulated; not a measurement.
{"series": "Mn in conducting nitrides, on a non-metal's site", "what_changes": "the host", "about": "These values are gathered from the members' own records, and the series may have further members that aren't given here. A pair of members is compared in the methods that have both. The methods disagree on it if two put it in opposite orders, each by more than any stated margin, and it's otherwise too close to tell if one is within that margin. Signs are counted likewise. A percentage is null where the mean size is within the margin. Agreement between methods doesn't show that they're right.", "quantities": [{"quantity": "the solution energy from the guest's element, with the replaced atom going to its own pure element, in eV", "methods_and_checks": ["Calculated in the DFT code at 0 K, at r²SCAN's structures, which began from a learned potential's search. The other methods are single points. These solution energies haven't been checked against measurements."], "members": [{"member": "TiN (N site)", "r²SCAN": 8.2, "PBEsol": 7.59, "RPBE": 6.78, "optB86b-vdW": 7.54}, {"member": "Ti₂AlN (N site)", "r²SCAN": 8.49, "PBEsol": 7.99, "RPBE": 7.12, "optB86b-vdW": 7.82}, {"member": "Ti₂N (N site)", "r²SCAN": 7.05, "PBEsol": 6.8, "RPBE": 5.89, "optB86b-vdW": 6.61}, {"member": "ordered TiAlN₂ (N site)", "r²SCAN": 9.27, "PBEsol": 8.51, "RPBE": 7.65, "optB86b-vdW": 8.48}, {"member": "ordered Ti₂CN (C site)", "r²SCAN": 6.39, "PBEsol": 5.5, "RPBE": 5.52, "optB86b-vdW": 5.57}, {"member": "ordered Ti₂CN (N site)", "r²SCAN": 7.99, "PBEsol": 7.36, "RPBE": 6.61, "optB86b-vdW": 7.38}, {"member": "V₂N (N site)", "r²SCAN": 6.19, "PBEsol": 5.99, "RPBE": 5.08, "optB86b-vdW": 5.77}, {"member": "hexagonal VN (N site)", "r²SCAN": 7.64, "PBEsol": 7.23, "RPBE": 6.36, "optB86b-vdW": 7.07}, {"member": "ZrN (N site)", "r²SCAN": 7.61, "PBEsol": 7.43, "RPBE": 6.52, "optB86b-vdW": 7.23}, {"member": "Nb₂N (N site)", "r²SCAN": 6.71, "PBEsol": 6.59, "RPBE": 5.67, "optB86b-vdW": 6.38}, {"member": "Nb₄N₃ (N site)", "r²SCAN": 6.58, "PBEsol": 6.28, "RPBE": 5.47, "optB86b-vdW": 6.15}, {"member": "hexagonal NbN (N site)", "r²SCAN": 7.72, "PBEsol": 7.31, "RPBE": 6.5, "optB86b-vdW": 7.23}, {"member": "tetragonal Mo₂N (N site)", "note": "Its own record lists a doubt.", "r²SCAN": 4.72, "PBEsol": 4.7, "RPBE": 3.73, "optB86b-vdW": 4.48}, {"member": "HfN (N site)", "r²SCAN": 7.68, "PBEsol": 7.6, "RPBE": 6.56, "optB86b-vdW": 7.35}, {"member": "Ta₂N (N site)", "r²SCAN": 7.13, "PBEsol": 6.94, "RPBE": 6.01, "optB86b-vdW": 6.71}, {"member": "Ta₄N₅ (N site)", "r²SCAN": 2.97, "PBEsol": 3.23, "RPBE": 2.64, "optB86b-vdW": 3.19}, {"member": "Ta₅N₆ (N site)", "note": "Its own record lists a doubt.", "r²SCAN": 4.22, "PBEsol": 4.0, "RPBE": 3.41, "optB86b-vdW": 3.91}, {"member": "ordered Ta₄N₃ (N site)", "note": "Its own record lists a doubt.", "r²SCAN": 6.77, "PBEsol": 6.53, "RPBE": 5.63, "optB86b-vdW": 6.35}, {"member": "ordered TiTaN₂ (N site)", "r²SCAN": 6.38, "PBEsol": 6.4, "RPBE": 5.4, "optB86b-vdW": 6.21}, {"member": "ε-TaN (N site)", "note": "Its own record lists a doubt.", "r²SCAN": 7.41, "PBEsol": 6.9, "RPBE": 6.11, "optB86b-vdW": 6.78}, {"member": "θ-TaN (N site)", "r²SCAN": 8.39, "PBEsol": 7.97, "RPBE": 7.1, "optB86b-vdW": 7.86}, {"member": "NbO-type WN (N site)", "r²SCAN": 1.78, "PBEsol": 1.73, "RPBE": 1.33, "optB86b-vdW": 1.77}, {"member": "tetragonal W₂N (N site)", "note": "Its own record lists a doubt.", "r²SCAN": 5.2, "PBEsol": 4.87, "RPBE": 3.97, "optB86b-vdW": 4.73}], "agreement": {"margin": 0.05, "PBEsol against r²SCAN": {"on_each_member's_sign": {"agree": 23, "disagree": 0}, "on_each_pair's_order": {"agree": 239, "disagree": 6, "too_close_to_tell": 8}, "mean_difference": -0.306, "mean_absolute_difference_as_percent_of_the_mean_size": 5.0, "mean_absolute_difference_in_changes_between_members_as_percent_of_their_mean_size": 15.6}, "RPBE against r²SCAN": {"on_each_member's_sign": {"agree": 23, "disagree": 0}, "on_each_pair's_order": {"agree": 243, "disagree": 0, "too_close_to_tell": 10}, "mean_difference": -1.11, "mean_absolute_difference_as_percent_of_the_mean_size": 16.7, "mean_absolute_difference_in_changes_between_members_as_percent_of_their_mean_size": 15.8}, "optB86b-vdW against r²SCAN": {"on_each_member's_sign": {"agree": 23, "disagree": 0}, "on_each_pair's_order": {"agree": 243, "disagree": 2, "too_close_to_tell": 8}, "mean_difference": -0.431, "mean_absolute_difference_as_percent_of_the_mean_size": 6.8, "mean_absolute_difference_in_changes_between_members_as_percent_of_their_mean_size": 13.4}}}, {"quantity": "the migration barrier of the guest and a vacancy as a pair, along the easiest direction, in eV", "methods_and_checks": ["Calculated in the DFT code at 0 K, at r²SCAN's structures, which began from a learned potential's search. The other methods are single points. In compounds, activation energies were on average 51% off the measured ones, and 9 of 10 were too high. That misses our mark for the values."], "members": [{"member": "TiN (N site)", "r²SCAN": 2.56, "PBEsol": 2.44, "RPBE": 2.22, "optB86b-vdW": 2.43}, {"member": "ordered TiAlN₂ (N site)", "note": "Its own record lists a doubt.", "r²SCAN": 3.35, "PBEsol": 3.03, "RPBE": 2.84, "optB86b-vdW": 3.09}, {"member": "hexagonal VN (N site)", "note": "Its own record lists a doubt.", "r²SCAN": 3.33, "PBEsol": 3.26, "RPBE": 3.03, "optB86b-vdW": 3.2}, {"member": "ZrN (N site)", "r²SCAN": 2.53, "PBEsol": 2.42, "RPBE": 2.22, "optB86b-vdW": 2.48}, {"member": "hexagonal NbN (N site)", "note": "A host atom's hop limits the path, and atoms can take wrong sites well under its top. Cycles with two host atoms on wrong sites weren't tried, so the barrier is an upper bound. Its own record lists a doubt.", "r²SCAN": 3.42, "PBEsol": 3.19, "RPBE": 3.03, "optB86b-vdW": 3.2}, {"member": "HfN (N site)", "r²SCAN": 2.46, "PBEsol": 2.42, "RPBE": 2.15, "optB86b-vdW": 2.45}, {"member": "ordered TiTaN₂ (N site)", "note": "Its own record lists a doubt.", "r²SCAN": 1.89, "PBEsol": 2.12, "RPBE": 1.77, "optB86b-vdW": 2.02}, {"member": "θ-TaN (N site)", "r²SCAN": 4.22, "PBEsol": 3.73, "RPBE": 3.69, "optB86b-vdW": 3.77}], "agreement": {"margin": 0.05, "PBEsol against r²SCAN": {"on_each_member's_sign": {"agree": 8, "disagree": 0}, "on_each_pair's_order": {"agree": 23, "disagree": 1, "too_close_to_tell": 4}, "mean_difference": -0.144, "mean_absolute_difference_as_percent_of_the_mean_size": 6.8, "mean_absolute_difference_in_changes_between_members_as_percent_of_their_mean_size": 28.5}, "RPBE against r²SCAN": {"on_each_member's_sign": {"agree": 8, "disagree": 0}, "on_each_pair's_order": {"agree": 25, "disagree": 0, "too_close_to_tell": 3}, "mean_difference": -0.351, "mean_absolute_difference_as_percent_of_the_mean_size": 11.8, "mean_absolute_difference_in_changes_between_members_as_percent_of_their_mean_size": 17.2}, "optB86b-vdW against r²SCAN": {"on_each_member's_sign": {"agree": 8, "disagree": 0}, "on_each_pair's_order": {"agree": 23, "disagree": 0, "too_close_to_tell": 5}, "mean_difference": -0.14, "mean_absolute_difference_as_percent_of_the_mean_size": 5.8, "mean_absolute_difference_in_changes_between_members_as_percent_of_their_mean_size": 23.9}}}, {"quantity": "the activation energy at a fixed concentration of vacancies, in eV", "methods_and_checks": ["Calculated in the DFT code at 0 K, at r²SCAN's structures, which began from a learned potential's search. The other methods are single points. In compounds, activation energies were on average 51% off the measured ones, and 9 of 10 were too high. That misses our mark for the values."], "members": [{"member": "TiN (N site)", "r²SCAN": 2.31, "PBEsol": 2.22, "RPBE": 2.0, "optB86b-vdW": 2.19}, {"member": "ordered TiAlN₂ (N site)", "note": "Its own record lists a doubt.", "r²SCAN": 2.38, "PBEsol": 2.38, "RPBE": 2.14, "optB86b-vdW": 2.29}, {"member": "hexagonal VN (N site)", "note": "Its own record lists a doubt.", "r²SCAN": 2.88, "PBEsol": 2.81, "RPBE": 2.61, "optB86b-vdW": 2.75}, {"member": "ZrN (N site)", "r²SCAN": 2.48, "PBEsol": 2.37, "RPBE": 2.17, "optB86b-vdW": 2.44}, {"member": "hexagonal NbN (N site)", "note": "A host atom's hop limits the path, and atoms can take wrong sites well under its top. Cycles with two host atoms on wrong sites weren't tried, so the barrier is an upper bound. Its own record lists a doubt.", "r²SCAN": 2.91, "PBEsol": 2.53, "RPBE": 2.45, "optB86b-vdW": 2.56}, {"member": "HfN (N site)", "r²SCAN": 2.37, "PBEsol": 2.32, "RPBE": 2.06, "optB86b-vdW": 2.36}, {"member": "ordered TiTaN₂ (N site)", "note": "Its own record lists a doubt.", "r²SCAN": 1.84, "PBEsol": 1.57, "RPBE": 1.47, "optB86b-vdW": 1.59}, {"member": "θ-TaN (N site)", "r²SCAN": 3.3, "PBEsol": 2.9, "RPBE": 2.8, "optB86b-vdW": 2.91}], "agreement": {"margin": 0.05, "PBEsol against r²SCAN": {"on_each_member's_sign": {"agree": 8, "disagree": 0}, "on_each_pair's_order": {"agree": 24, "disagree": 0, "too_close_to_tell": 4}, "mean_difference": -0.171, "mean_absolute_difference_as_percent_of_the_mean_size": 6.7, "mean_absolute_difference_in_changes_between_members_as_percent_of_their_mean_size": 34.1}, "RPBE against r²SCAN": {"on_each_member's_sign": {"agree": 8, "disagree": 0}, "on_each_pair's_order": {"agree": 25, "disagree": 0, "too_close_to_tell": 3}, "mean_difference": -0.346, "mean_absolute_difference_as_percent_of_the_mean_size": 13.5, "mean_absolute_difference_in_changes_between_members_as_percent_of_their_mean_size": 19.9}, "optB86b-vdW against r²SCAN": {"on_each_member's_sign": {"agree": 8, "disagree": 0}, "on_each_pair's_order": {"agree": 26, "disagree": 0, "too_close_to_tell": 2}, "mean_difference": -0.172, "mean_absolute_difference_as_percent_of_the_mean_size": 6.7, "mean_absolute_difference_in_changes_between_members_as_percent_of_their_mean_size": 31.6}}}, {"quantity": "the binding energy of the lowest pair of the guest and a vacancy, positive where they attract, in eV", "methods_and_checks": ["Calculated in the DFT code at 0 K, at r²SCAN's structures, which began from a learned potential's search. The other methods are single points. In compounds, activation energies were on average 51% off the measured ones, and 9 of 10 were too high. That misses our mark for the values."], "members": [{"member": "TiN (N site)", "r²SCAN": 0.25, "PBEsol": 0.22, "RPBE": 0.22, "optB86b-vdW": 0.24}, {"member": "ordered TiAlN₂ (N site)", "note": "Its own record lists a doubt.", "r²SCAN": 0.96, "PBEsol": 0.66, "RPBE": 0.7, "optB86b-vdW": 0.8}, {"member": "hexagonal VN (N site)", "note": "Its own record lists a doubt.", "r²SCAN": 0.46, "PBEsol": 0.45, "RPBE": 0.42, "optB86b-vdW": 0.45}, {"member": "ZrN (N site)", "r²SCAN": 0.05, "PBEsol": 0.05, "RPBE": 0.05, "optB86b-vdW": 0.04}, {"member": "hexagonal NbN (N site)", "note": "A host atom's hop limits the path, and atoms can take wrong sites well under its top. Cycles with two host atoms on wrong sites weren't tried, so the barrier is an upper bound. Its own record lists a doubt.", "r²SCAN": 0.51, "PBEsol": 0.66, "RPBE": 0.58, "optB86b-vdW": 0.64}, {"member": "HfN (N site)", "r²SCAN": 0.09, "PBEsol": 0.1, "RPBE": 0.09, "optB86b-vdW": 0.09}, {"member": "ordered TiTaN₂ (N site)", "note": "Its own record lists a doubt.", "r²SCAN": 0.05, "PBEsol": 0.55, "RPBE": 0.29, "optB86b-vdW": 0.42}, {"member": "θ-TaN (N site)", "r²SCAN": 0.93, "PBEsol": 0.84, "RPBE": 0.89, "optB86b-vdW": 0.87}], "agreement": {"margin": 0.05, "PBEsol against r²SCAN": {"on_each_member's_sign": {"agree": 6, "disagree": 0, "too_close_to_tell": 2}, "on_each_pair's_order": {"agree": 20, "disagree": 2, "too_close_to_tell": 6}, "mean_difference": 0.0288, "mean_absolute_difference_as_percent_of_the_mean_size": 33.0, "mean_absolute_difference_in_changes_between_members_as_percent_of_their_mean_size": 56.6}, "RPBE against r²SCAN": {"on_each_member's_sign": {"agree": 6, "disagree": 0, "too_close_to_tell": 2}, "on_each_pair's_order": {"agree": 22, "disagree": 1, "too_close_to_tell": 5}, "mean_difference": -0.0075, "mean_absolute_difference_as_percent_of_the_mean_size": 20.6, "mean_absolute_difference_in_changes_between_members_as_percent_of_their_mean_size": 34.3}, "optB86b-vdW against r²SCAN": {"on_each_member's_sign": {"agree": 6, "disagree": 0, "too_close_to_tell": 2}, "on_each_pair's_order": {"agree": 21, "disagree": 1, "too_close_to_tell": 6}, "mean_difference": 0.0312, "mean_absolute_difference_as_percent_of_the_mean_size": 22.7, "mean_absolute_difference_in_changes_between_members_as_percent_of_their_mean_size": 38.3}}}]}